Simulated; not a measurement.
{"series": "The residual resistivity of amorphous Co–Ti", "what_changes": "the share of Ti", "about": "These values are gathered from the members' own records, and the series may have further members that aren't given here. A pair of members is compared in the methods that have both. The methods disagree on it if two put it in opposite orders, each by more than any stated margin, and it's otherwise too close to tell if one is within that margin. Signs are counted likewise. A percentage is null where the mean size is within the margin. Agreement between methods doesn't show that they're right.", "quantities": [{"quantity": "the residual resistivity, in µΩ·cm", "methods_and_checks": ["The Kubo–Greenwood formula on plane-wave DFT in VASP, with our own extrapolation from an added scattering rate η to none, in three glasses of about 140 atoms that a learned potential quenched, with their atoms at rest after relaxations by a learned potential and then PBEsol. The cells' scatter leaves a value unsure by several per cent or more, in all the methods alike, so close members' order is unsure. We haven't tested the size of the glass's cell, or the speed of its quench. This method missed its lab check on glasses. r²SCAN (or PBEsol, for one with moments) was off by a factor of 1.5 on average, where our limit for passing is 1.35, against the measured resistivities of 14 amorphous alloys of transition metals with Si, Al or N. It was too low for 12 of them, and sevenfold too low for the richest in Si. It also put two of Ti with Si in the wrong order, among three pairs that differ only in composition. All were of two elements, only one had N, and none had Cu, Ru, Rh, Ir, B, C, O or two transition metals."], "members": [{"member": "35.0 at.% Ti", "note": "Its moments began parallel, and its electrons' spins never flip. Unaligned moments or spin–orbit coupling could raise the value. r²SCAN tends to overestimate metals' moments. ", "PBEsol": 149.0, "r²SCAN": 168.0, "LDA": 143.0}, {"member": "50.0 at.% Ti", "note": "Its moments began parallel, and its electrons' spins never flip. Unaligned moments or spin–orbit coupling could raise the value. r²SCAN tends to overestimate metals' moments. ", "PBEsol": 172.0, "r²SCAN": 202.0, "LDA": 168.0}, {"member": "65.0 at.% Ti", "note": "Its moments began parallel, and its electrons' spins never flip. Unaligned moments or spin–orbit coupling could raise the value. r²SCAN tends to overestimate metals' moments. ", "PBEsol": 160.0, "r²SCAN": 185.0, "LDA": 155.0}], "agreement": {"margin": 10.0, "all methods": {"on_each_member's_sign": {"agree": 3, "disagree": 0}, "on_each_pair's_order": {"agree": 3, "disagree": 0}}, "r²SCAN against PBEsol": {"on_each_member's_sign": {"agree": 3, "disagree": 0}, "on_each_pair's_order": {"agree": 3, "disagree": 0}, "mean_difference": 24.7, "mean_absolute_difference_as_percent_of_the_mean_size": 15.4, "mean_absolute_difference_in_changes_between_members_as_percent_of_their_mean_size": 47.8}, "LDA against PBEsol": {"on_each_member's_sign": {"agree": 3, "disagree": 0}, "on_each_pair's_order": {"agree": 3, "disagree": 0}, "mean_difference": -5.0, "mean_absolute_difference_as_percent_of_the_mean_size": 3.1, "mean_absolute_difference_in_changes_between_members_as_percent_of_their_mean_size": 8.7}}}]}